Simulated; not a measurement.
{"formula": "BaYCuSe3", "space_group": "Cmcm", "property": "point defect", "of": {"defect": "Co on Cu's site"}, "method": {"name": "HSE06 supercell at one k-point, with the atoms held where r²SCAN+rVV10 left them after a search in PBEsol, and corrected for its size", "program": "VASP 6.6.1, with our DFT code for the band gap and the permittivities, and pydefect 0.10.1 for the correction", "known_error": "Twelve levels of V to Ni in five semiconductors, none an oxide or halide, lay 0.2 eV too near the valence band on average and up to 0.75."}, "notes": ["Charges from +4 to −2 were calculated, in a supercell of 60 atoms whose images lie 10.6 Å apart. There, at one mean-value k-point, away from Γ, VASP relaxed 37 defect structures with PBEsol, and then, with r²SCAN+rVV10, the best at each charge that the defect held. A relaxation stops, often at its first step in the second functional, once it is predicted to gain under 4 meV more in the first or 8 meV in the second, and that gain is counted. One that runs out of steps may have up to 50 meV left. The size correction (after Kumagai and Oba) uses a static permittivity of 12.4 to 15.9 by axis.", "VASP then ran HSE06 on four of the defect's structures and on the perfect cell, with the atoms held. Those are the states that were stable in r²SCAN or might become so, with any other spin that lay lowest in PBEsol but that neither of the two could hold, and the hybrid hasn't tested any other charge. The valence-band top is the perfect cell's highest level, moved by r²SCAN's step from its k-point to the true top, and the gap of 1.8 eV is HSE06's by our DFT code.", "Where Co has a partly filled d or f shell, its levels are less sure, since its structures and spins come from semilocal functionals, and a hybrid too can misplace such a shell.", "Only the nearest neighbours are listed, so longer bonds may be left out.", "The remaining notes are on the crystal's structure and ground state.", "r²SCAN+rVV10 puts Cu's and Ag's filled d levels too high, so such a compound's gap is typically 0.6 to 1.1 eV too narrow, and can close."], "values": {"host_band_gap_eV": 1.78, "stable_charges": [1, 0], "transition_levels": [{"charges": "+1/0", "above_valence_band_eV": 1.01, "below_conduction_band_eV": 0.77}]}, "structure": {"cell": {"a": 4.148, "b": 13.908, "c": 10.591}, "sites": [["Ba", "4c", 0, 0.2538, 0.25], ["Y", "4a", 0, 0, 0], ["Cu", "4c", 0, 0.533, 0.25], ["Se", "4c", 0, 0.9321, 0.25], ["Se", "8f", 0, 0.3648, 0.5616]], "relaxed_in": "r²SCAN+rVV10", "starting_structure": "a calculated one from the Materials Project"}, "ground_state": {"method": "r²SCAN+rVV10", "program": "our DFT code", "energy_above_hull_meV_per_atom": 0, "magnetic_order": "none"}, "notes_on_the_results": {"notes": ["As the Fermi level rises through the gap, the defect's charge goes from +1 to 0. (+1/0) lies 1.01 eV above the valence-band top and 0.77 eV below the conduction-band bottom. No negative state was found to be stable in the gap.", "Counting from the valence-band top, the study from r²SCAN+rVV10's energies, in the same gap, has (+1/0) at 0.90 eV.", "At a charge of +1, with three unpaired electrons and 91% of the atoms' spin on one Co, it has 4 Se at 2.43 Å, where Cu had 4 Se at 2.45 to 2.50 Å. At a charge of 0, with two unpaired electrons and 97% of the atoms' spin on one Co, it has 4 Se at 2.44 to 2.53 Å, where Cu had 4 Se at 2.45 to 2.50 Å.", "In HSE06 some of the charge is in a band at a charge of +4 and +2, so those are left out."]}, "run_times": {"this_property": ["Our DFT code, r²SCAN single point, 2 runs (12 atoms): 16 s (144 k-points) and 19 s (48 k-points) on 4 vCPUs (AMD EPYC).", "Our DFT code, r²SCAN single point with band energies, 2 runs (12 atoms, 48 k-points): 17 s (bands at 8 k-points) and 29 s (bands at 52 k-points) on 4 vCPUs (AMD EPYC).", "Our DFT code, HSE06 single point with band energies (12 atoms, 81 k-points, bands at 2 k-points): 4.0 min on 16 vCPUs (AMD EPYC).", "Our DFT code, r²SCAN single point with band energies (12 atoms, 96 k-points, bands at 4 k-points): 18 s on 4 vCPUs (AMD EPYC).", "Our DFT code, r²SCAN DFPT Γ-point phonons, permittivity and Born charges with their ground state (12 atoms, 96 k-points, further k-points of its own for the field's response): 79 s on 16 vCPUs (AMD EPYC).", "pydefect, finite-size charge corrections, 40 runs: 2 to 3 s each on 4 vCPUs (AMD EPYC), summing to 98 s.", "Its runs, timed or not, include those on the perfect crystal, and the semilocal search for the defect's structures."]}}